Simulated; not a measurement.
{"formula": "NiCu", "space_group": "Pnma", "property": "Bader charges", "method": {"name": "r²SCAN, with Bader's analysis of the density", "program": "our DFT code", "known_error": "In our tests on over 100 crystals, our DFT code's and VASP's mean charges of an element differed by 0.01 e in the median, and by about 0.3 e at most, in perchlorates, where our DFT code's match a calculation with all the electrons."}, "notes": ["A Bader charge is not an oxidation state: in a salt it's usually smaller, and in an alloy it also counts how the atoms share the space.", "Our own script averages the atoms' charges, and gives any maximum of the density on a bond between two like atoms of a non-metal or metalloid to those atoms.", "Electrons between the atoms, as in an electride, count as an atom's unless the density has a maximum there.", "The remaining notes are on the crystal's structure and ground state.", "r²SCAN can give a metal moments that are too large, or that the real one lacks, and can choose the wrong order."], "caution": "The crystal's structure or ground state is in some doubt; see the notes after the results.", "structure": {"cell": {"a": 7.088, "b": 3.511, "c": 7.018}, "sites": [["Ni", "4c", 0.121, 0.25, 0.0001], ["Ni", "4c", 0.3741, 0.25, 0.2531], ["Cu", "4c", 0.1264, 0.25, 0.5011], ["Cu", "4c", 0.3749, 0.25, 0.7504]], "relaxed_in": "r²SCAN", "starting_structure": "a calculated one from the Alexandria database"}, "values": {"mean_charges_e": {"Ni": -0.02, "Cu": 0.02}, "mean_basin_volumes_Å3": {"Ni": 11.0, "Cu": 10.8}}, "ground_state": {"method": "r²SCAN", "program": "our DFT code", "energy_above_hull_meV_per_atom": 52, "magnetic_order": "ferromagnetic"}, "notes_on_the_results": {"notes": ["The remaining notes are on the crystal's structure and ground state.", "Another structure of this formula, one from the Materials Project in space group R-3m, lies 13 meV per atom below the crystal."]}, "run_times": {"this_property": ["Our DFT code, r²SCAN single point with Bader charges (16 atoms, 500 k-points, spin-polarised): 96 s on 16 vCPUs (AMD EPYC)."]}}